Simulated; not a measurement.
{"property": "segregation of a dopant, solute or vacancy to a planar fault", "host": "Cu", "host_structure": "fcc", "fault": "coherent twin boundary on (1 1 1)", "guest": "Cr on a site of Cu", "series": ["Guests on sites of Cu at the coherent twin boundary on (1 1 1) in fcc Cu"], "definition": "A segregation energy is that of the cell with the guest at a site, less that with it at the reference, 8.3 Å from the fault's middle. A negative one means that the fault binds the guest.", "method": "r²SCAN, with plane waves and PAW, in a fixed periodic cell of 192 sites, in which the faults lie 17 Å apart and the guest 8.8 Å from its images. The learned potential PET-MAD, which knows no charge, relaxed 15 starts, with the guest or its neighbours pushed off each site. r²SCAN relaxed every atom, from each ideal site, keeping each start's symmetry. The plane waves faded out smoothly about a cutoff of 480 eV, with Gaussian smearing of 0.2 eV, and energies are taken to zero width. It was relaxed on 4×4×1 k-points, and its energy is on 7×7×2. The DFT code's search for lower electronic states ran on each final structure, on the coarser mesh, and included magnetic ones. PBEsol and RPBE repeated the main sites as single points on r²SCAN's structures, at 390 and 390 eV. The structures were scaled by 0.997 for PBEsol and 1.027 for RPBE, which brings the pure host to that functional's own volume. There is no spin–orbit coupling, and no vibration or temperature. Neighbours are listed out to 3.08 Å, or to 1.22 times the nearest one's distance if that is more.", "known_errors": "No segregation energy has been checked directly. The changes that they imply in an intrinsic fault's energy missed their check against four measured alloys of Cu and Ag, with 5 to 10% of solute: all fell, as measured, but the median error was 75% (8 mJ/m²), and the three of Cu fell too far. Wider or longer cells, or denser k-meshes, moved the energies of ten substitutional solutes in nonmagnetic elemental metals by 0.005 eV (5%) on average, and at most by 0.02. Larger cells weren't tried in compounds. A search with three times the starts and no symmetry changed one of 13 cases drawn at random, none of them an interstitial, by over 0.01 eV. That was Ni in TiN, by 0.06, which can leave its site in several directions. A metal's expansion is an estimate, corrected by the finer mesh's stress and a guessed stiffness, and can differ by 0.05 Å from its relaxed structure's.", "segregation_energy_on_the_site_nearest_the_fault's_middle_eV": {"r2SCAN": -0.001, "PBEsol": 0.01, "RPBE": 0.003}, "agreement": "Every method is within 0.01 of zero.", "lowest_site_near_the_fault": {"height_ang": -2.07, "segregation_energy_eV": {"r2SCAN": -0.005, "PBEsol": -0.002, "RPBE": -0.002}}, "sites": [{"height_ang": 0.0, "segregation_energy_eV": {"r2SCAN": -0.001, "PBEsol": 0.01, "RPBE": 0.003}, "r2SCAN": {"without_the_guest": {"stacking": "hexagonal", "neighbours_ang": "12 Cu at 2.530", "bader_charge_e": 0.0}, "neighbours_ang": "6 Cu at 2.562, 6 Cu at 2.575", "move_off_the_site_ang": 0.0, "bader_charge_e": 0.75, "moment_muB": 3.41, "segregation_on_the_coarser_mesh_eV": -0.004}}, {"height_ang": -2.07, "segregation_energy_eV": {"r2SCAN": -0.005, "PBEsol": -0.002, "RPBE": -0.002}, "r2SCAN": {"without_the_guest": {"stacking": "cubic", "neighbours_ang": "9 Cu at 2.528, 3 Cu at 2.532", "bader_charge_e": 0.0}, "neighbours_ang": "6 Cu at 2.561, 6 Cu at 2.571", "move_off_the_site_ang": 0.0, "bader_charge_e": 0.75, "moment_muB": 3.4, "segregation_on_the_coarser_mesh_eV": -0.006}}, {"height_ang": -4.13, "segregation_energy_eV": {"r2SCAN": -0.001}, "r2SCAN": {"without_the_guest": {"stacking": "cubic", "neighbours_ang": "12 Cu at 2.528", "bader_charge_e": 0.0}, "neighbours_ang": "6 Cu at 2.560, 6 Cu at 2.570", "move_off_the_site_ang": 0.0, "bader_charge_e": 0.75, "moment_muB": 3.39, "segregation_on_the_coarser_mesh_eV": 0.002}}, {"height_ang": -6.2, "segregation_energy_eV": {"r2SCAN": -0.001}, "r2SCAN": {"without_the_guest": {"stacking": "cubic", "neighbours_ang": "12 Cu at 2.528", "bader_charge_e": 0.0}, "neighbours_ang": "6 Cu at 2.560, 6 Cu at 2.570", "move_off_the_site_ang": 0.0, "bader_charge_e": 0.75, "moment_muB": 3.39, "segregation_on_the_coarser_mesh_eV": 0.003}}, {"height_ang": -8.26, "role": "the reference", "stands_at_eV": 0.0, "r2SCAN": {"without_the_guest": {"stacking": "cubic", "neighbours_ang": "12 Cu at 2.528", "bader_charge_e": 0.0}, "neighbours_ang": "6 Cu at 2.560, 6 Cu at 2.570", "move_off_the_site_ang": 0.0, "bader_charge_e": 0.75, "moment_muB": 3.39}}], "change_in_the_fault's_energy_for_each_percent_of_those_sites_mJ_per_m2": {"about": "It's an estimate for dilute guests spread at random, with no segregation. One part sums the energies on the 5 atomic planes of Cu nearest the fault, and is uncertain by about 0.7, from the reference alone. The other is from the fault's own stress, as each per cent changes the lattice by +0.114%, taken as alike along all axes.", "r2SCAN": -0.2, "its_parts": {"from_the_sites": -0.4, "from_the_lattice": 0.2}}, "relaxation_volume_at_the_reference_from_the_cell's_pressure_r2SCAN_ang3": 3.9, "clean_fault_r2SCAN": {"energy_mJ_per_m2": 24.3, "expansion_along_the_normal_ang": 0.01, "volume_for_each_site_ang3": 11.43}, "perfect_crystal_r2SCAN": {"space_group": "Fm-3m (225)", "unstrained_cell_to_which_the_indices_refer": {"a_ang": 3.576, "b_ang": 3.576, "c_ang": 3.576, "alpha": 90.0, "beta": 90.0, "gamma": 90.0}, "bulk_modulus_at_fixed_shape_and_sites_GPa": 162}, "structures_r2SCAN": {"about": "The atoms are those nearest the guest, in Å from it, with z along the fault's normal.", "cell_ang": [[7.585, -4.379, 0.0], [0.0, 8.759, 0.0], [0.0, 0.0, 33.043]], "at_a_height_of_0.0_ang": ["Cr 0.000 0.000 0.000", "Cu 1.291 2.213 0.000", "Cu 2.562 0.012 0.000", "Cu -1.271 -2.225 0.000", "Cu 1.271 -2.225 0.000", "Cu -2.562 0.012 0.000", "Cu -1.291 2.213 0.000", "Cu -1.282 0.740 -2.107", "Cu -1.282 0.740 2.107", "Cu 0.000 -1.480 -2.107", "Cu 0.000 -1.480 2.107", "Cu 1.282 0.740 -2.107", "Cu 1.282 0.740 2.107", "Cu -2.515 -1.452 -2.067", "Cu -2.515 -1.452 2.067", "Cu 2.515 -1.452 -2.067", "Cu 2.515 -1.452 2.067", "Cu 0.000 2.904 -2.067", "Cu 0.000 2.904 2.067", "Cu -3.783 -2.184 0.000", "Cu 0.000 4.368 0.000", "Cu 3.783 -2.184 0.000", "Cu -2.540 2.923 -2.078", "Cu -2.540 2.923 2.078", "Cu 1.261 -3.662 -2.078", "Cu 1.261 -3.662 2.078", "Cu -1.264 -0.730 -4.153", "Cu -1.264 -0.730 4.153", "Cu 0.000 1.460 -4.153", "Cu 0.000 1.460 4.153"], "at_the_reference": ["Cr 0.000 0.000 0.000", "Cu 1.280 2.217 0.000", "Cu 2.560 0.000 0.000", "Cu -1.280 -2.217 0.000", "Cu 1.280 -2.217 0.000", "Cu -2.560 0.000 0.000", "Cu -1.280 2.217 0.000", "Cu 1.282 0.740 -2.101", "Cu -1.282 -0.740 2.101", "Cu 1.282 -0.740 2.101", "Cu 0.000 -1.481 -2.101", "Cu 0.000 1.481 2.101", "Cu -1.282 0.740 -2.101", "Cu 2.519 1.454 2.066", "Cu -2.519 -1.454 -2.066", "Cu 0.000 -2.909 2.066", "Cu 2.519 -1.454 -2.066", "Cu -2.519 1.454 2.066", "Cu 0.000 2.909 -2.066", "Cu 3.793 2.190 0.000", "Cu 0.000 4.379 0.000", "Cu 3.793 -2.190 0.000", "Cu 2.538 -2.923 2.073", "Cu 1.263 -3.659 -2.073", "Cu -1.263 3.659 2.073", "Cu -2.538 2.923 -2.073", "Cu 1.264 0.730 4.147", "Cu -1.264 -0.730 -4.147", "Cu 0.000 -1.460 4.147", "Cu 1.264 -0.730 -4.147"]}, "run_times": ["r²SCAN relaxation of the perfect crystal, in the DFT code (1 atoms): 12 s on 8 vCPUs (AMD EPYC).", "r²SCAN relaxation of a fault, with single points of it and of the perfect crystal, in the DFT code, in which at least one calculation stopped for want of memory (16 atoms): 551 s on 16 vCPUs (AMD EPYC).", "a search of a guest's sites and forms on the learned potential PET-MAD (192 atoms): 64 s on 16 vCPUs (Intel Xeon).", "r²SCAN runs of the wide cell without a guest, in the DFT code, 2 runs (192 atoms): 65 to 359 s each on 16 vCPUs (AMD EPYC).", "r²SCAN relaxation and single point of a guest at one site, in the DFT code, 3 runs (192 atoms): 698 to 946 s each on 32 vCPUs (AMD EPYC).", "r²SCAN relaxation and single point of a guest at one site, in the DFT code, 2 runs (192 atoms): 1,200 to 1,233 s each on 16 vCPUs (AMD EPYC).", "PBEsol search for the perfect crystal's volume, in the DFT code (1 atoms): 4 s on 8 vCPUs (AMD EPYC).", "PBEsol single points on r²SCAN's structures, in the DFT code, 3 runs (192 atoms): 607 to 1,882 s each on 16 vCPUs (AMD EPYC).", "RPBE search for the perfect crystal's volume, in the DFT code (1 atoms): 6 s on 8 vCPUs (AMD EPYC).", "RPBE single points on r²SCAN's structures, in the DFT code, 3 runs (192 atoms): 390 to 699 s each on 16 vCPUs (AMD EPYC)."]}